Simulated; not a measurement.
{"formula": "LaNi2P2", "space_group": "P4/nmm", "property": "relaxed structure and formation energy", "method": {"name": "r²SCAN", "program": "dft", "known_error": "On compounds other than oxides and halides in our tests, it missed measured formation enthalpies by 0.06 eV per atom and volumes by 1.6% on average. Its competing phases and elements may have used any of our builds. Put on one zero, their energies agreed within 0.13 meV per atom in nine of ten, but about one magnetic run in fifty ended in another state."}, "notes": ["A learned potential took the relaxation's first steps, and DFT finished it. No distortion of lower symmetry was looked for, except any that an order of spins or orbitals brings, so the crystal may be unstable against one.", "The hull is built from a list of measured and predicted phases of these elements, in the same method. Most of those were relaxed by a learned potential and then loosely by DFT, which in a few left the potential's cell as it was.", "In our tests the cohesive energies of 22 transition metals missed by 0.4 eV per atom on average, and a compound carries its elements' errors in proportion.", "The states at the Fermi level are averaged over about 0.1 eV.", "A label such as Ni1 counts that element's sites, in the structure's order.", "The formation energy is relative to double hcp La, ferromagnetic fcc Ni and black P (measured enthalpies usually start from red P or else from white P, which lies higher)."], "values": {"formation_energy_eV_per_atom": -1.065, "energy_above_hull_meV_per_atom": 9, "cohesive_energy_eV_per_atom": 5.07, "band_gap_eV": 0.0, "states_at_fermi_level_per_eV_per_atom": 0.4, "unenhanced_sommerfeld_coefficient_mJ_per_K2_per_mol_of_atoms": 0.95, "density_g_per_cm3": 6.85, "volume_Å3_per_atom": 15.43, "magnetic_order": "none", "dimensions_of_bonding": 3, "is_polar": false, "nearest_neighbours_Å": {"Ni–P": 2.28, "La–P": 3.08}, "neighbours": {"La": "8 P (4 at 3.08 and 4 at 3.11 Å) and 9 Ni (4 at 3.09, 4 at 3.17 and 1 at 3.31 Å) [1 more P at 3.47 Å]", "Ni1": "4 P at 2.35 Å, 4 Ni at 2.89 Å and 4 La at 3.09 Å [NiP₄ tetrahedron, angles 104 to 121°]", "Ni2": "5 P (4 at 2.28 and 1 at 2.43 Å) and 5 La (4 at 3.17 and 1 at 3.31 Å) [distorted NiP₅ square pyramid]", "P1": "4 Ni at 2.28 Å and 4 La at 3.08 Å", "P2": "5 Ni (4 at 2.35 and 1 at 2.43 Å) and 4 La at 3.11 Å"}, "lowest_mixture_of_other_formulas": [{"formula": "LaNi5P3", "space_group": "Cmcm", "share_of_atoms": 0.67, "formation_energy_eV_per_atom": -0.864, "structure_is_from": "the Materials Project"}, {"formula": "LaP", "space_group": "Fm-3m", "share_of_atoms": 0.195, "formation_energy_eV_per_atom": -1.823, "structure_is_from": "the Materials Project"}, {"formula": "La6Ni6P17", "space_group": "I-43m", "share_of_atoms": 0.135, "formation_energy_eV_per_atom": -1.038, "structure_is_from": "the Materials Project"}], "energy_above_that_mixture_meV_per_atom": 9}, "measured": ["Measured on LaNi2P2 (I4/mmm): Sommerfeld coefficient 1.48 mJ/(K² mol of atoms) (at low temperatures, from the heat capacity, on a polycrystal).", "Measured on La(NiP)2 (I4/mmm): band gap 0 eV (metallic, no gap).", "Measured on LaNi2P2 (I4/mmm): volume 15.47 Å³/atom (diffraction)."], "structure": {"origin_choice": 2, "cell": {"a": 4.093, "c": 9.209}, "sites": [["La", "2c", 0.25, 0.25, 0.2507], ["Ni", "2a", 0.75, 0.25, 0], ["Ni", "2c", 0.25, 0.25, 0.6098], ["P", "2b", 0.75, 0.25, 0.5], ["P", "2c", 0.25, 0.25, 0.8737]], "relaxed_in": "r²SCAN", "before_relaxation": {"source": "a calculated one from the Alexandria database", "space_group": "P4/nmm", "origin_choice": 2, "cell": {"a": 4.099, "c": 9.258}, "sites": [["La", "2c", 0.25, 0.25, 0.2514], ["Ni", "2a", 0.75, 0.25, 0], ["Ni", "2c", 0.25, 0.25, 0.6124], ["P", "2b", 0.75, 0.25, 0.5], ["P", "2c", 0.25, 0.25, 0.872]]}}, "notes_on_the_results": {"notes": ["Through its 8 P, La shares faces with 4 La and 5 Ni, edges with 4 La and 4 Ni, and corners with 4 La and 12 Ni. Through its 4 P, Ni1 shares edges with 4 La and 4 Ni, and corners with 8 La and 8 Ni (Ni–P–Ni 120 to 121°). Through its 5 P, Ni2 shares faces with 5 La, edges with 4 Ni, and corners with 4 La and 8 Ni (Ni–P–Ni 120 to 127°).", "Another structure of this formula, a measured one (COD 1538578) in space group I4/mmm, lies 11 meV per atom above the crystal.", "The relaxed crystal is itself among the listed phases, one built by analogy with a form of LaNi₂As₂.", "No lower state came from starting with parallel or opposed spins."]}, "run_times": {"relaxation_and_ground_state": ["The learned potential PET-OMat, first guess at the structure, which DFT may not use (10 atoms): 8 s on 4 vCPUs (Intel Xeon).", "r²SCAN single point, 10 runs: from 8 s (10 atoms, 196 k-points, light settings) to 31 s (20 atoms, 98 k-points, spin-polarised, light settings) on 4 vCPUs (Intel Xeon), summing to 2.8 min.", "r²SCAN single point, 2 runs (20 atoms, spin-polarised, light settings): 15 s (100 k-points) and 21 s (108 k-points) on 16 vCPUs (Intel Xeon).", "r²SCAN relaxation (10 atoms, 256 k-points, 6 steps): 19 s on 4 vCPUs (Intel Xeon).", "r²SCAN relaxation (10 atoms, 576 k-points, 4 steps): 9 s on 16 vCPUs (Intel Xeon).", "r²SCAN single point with band energies (10 atoms, 294 k-points, bands at 148 k-points): 4 s on 16 vCPUs (AMD EPYC).", "Together these used 26 vCPU-minutes."]}}